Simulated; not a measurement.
{"material": "amorphous Zr₆₈Al₁₆Si₁₆ oxide", "family": "amorphous high-κ oxides", "design": {"base": "Zr", "second": "Si", "second_percent": 16, "third": "Al", "third_percent": 16, "fourth": null, "fourth_percent": 0, "nitrogen": 0}, "nominal_atomic_percent": {"Al": 5.48, "O": 65.75, "Si": 5.48, "Zr": 23.29}, "method": "The learned potential PET-MAD-S 1.6 cooled 6 melts of about 99 atoms (starting temperature 3400 to 3700 K) at 74 to 82 K/ps, with its pressure corrected to DFT's, to 45% of their starting temperature, and then to 300 K in a few ps. r²SCAN+rVV10 then relaxed each glass's atoms and volume at 0 K. Springs kept the hot anions from pairing. So fast a quench leaves more disorder than a real glass has, and the composition may really crystallise or unmix. VASP then calculated the cells in r²SCAN+rVV10 at one k-point, without spin. A cell counts as relaxed if no force is over 0.15 eV/Å. A learned potential proposes how the ions follow a strain or a field, and directions in which it slides are pinned. That can leave one cell's modulus a fifth too high. The moduli are Voigt's averages, an upper bound. Neighbours are counted within 1.32 times the cation's usual distance to its three nearest anions, and their means are over the cations. The mean bond length averages each kind of bond's median. The formation energy is from the elements' crystals and molecules, whose runs had their own cutoff and k-meshes, with no correction. The electrons' responses are plain r²SCAN's. The spectrum is of independent electrons on a finer mesh, with the empty bands raised by HSE06's shift. Tauc's line is fitted where α is 30,000 to 200,000 per cm, and no gap is given where it ends well below the cells' lowest transitions. The index is at 633 nm, from ε∞ in a finite field, with that spectrum's dispersion.", "check_against_measurements": {"summary": "Against measurements on dense films and bulk glasses of oxides and oxynitrides, this method's mean error, and its root-mean-square error in a change, were: density 1% low and 5% (45 cases); Young's modulus 18% low and 21% (29 cases); index 1% high and 3% (34 cases); dielectric constant κ 3% low and 37% (76 cases); Tauc gap 13% low and 23% (31 cases, and 1 with no value). Over amorphous materials of all sorts, they were 1% high and 2% for 50 bond lengths, and 1% high and 13% for 53 coordination numbers. No formation energy or thermal conductivity was compared.", "properties": {"density": {"bar": "met", "least_change_taken_as_resolved": "12%"}, "Young's modulus": {"bar": "missed, with an error in a change of 21% (23% among films), against a bar of 11% and 64% for predicting no change", "least_change_taken_as_resolved": "26%"}, "refractive index": {"bar": "missed, with an error in a change of 4.1% among films, against a bar of 3.5% and 19% for predicting no change", "least_change_taken_as_resolved": "7%"}, "dielectric constant κ": {"bar": "missed, with an error in a change of 37% (45% among films), against a bar of 15% and 90% for predicting no change", "least_change_taken_as_resolved": "57%"}, "Tauc gap": {"bar": "missed, with an error in a change of 23%, against a bar of 9% and 39% for predicting no change", "least_change_taken_as_resolved": "26%"}, "mean bond length": {"bar": "missed, with an error in a change of 2.7% among films, against a bar of 2% and 22% for predicting no change", "least_change_taken_as_resolved": "4%"}, "mean coordination number": {"bar": "missed, with an error in a change of 13% (15% among films), against a bar of 10% and 69% for predicting no change", "least_change_taken_as_resolved": "17%"}}}, "known_limit": "In the comparison with measurements, five of nine films with much La or Zr had a calculated κ of 1.6 to 1.8 times the measured one, though two of LaLuO₃ had a third too little. So a rise in κ that comes from adding either may not be real.", "density_g_per_cm3": {"mean": 4.768, "standard_error": 0.092, "cells": 6}, "youngs_modulus_gpa": {"mean": 140.823, "standard_error": 8.138, "cells": 6}, "refractive_index": {"mean": 2.046, "standard_error": 0.014, "cells": 4}, "static_dielectric_constant": {"mean": 18.707, "standard_error": 1.012, "cells": 4}, "tauc_gap_ev": {"mean": 5.23, "standard_error": 0.095, "cells": 4}, "mean_coordination": {"mean": 5.902, "standard_error": 0.078, "cells": 6}, "mean_bond_length_angstrom": {"mean": 2.043, "standard_error": 0.007, "cells": 6}, "formation_energy_ev_per_atom": {"mean": -3.478, "standard_error": 0.012, "cells": 6}, "reuss_lower_bound_on_youngs_modulus_gpa": 131.783, "neighbours": {"Al": {"O": {"number": 4.75, "median_distance_angstrom": 1.815}}, "O": {"Al": {"number": 0.388, "median_distance_angstrom": 1.815}, "Si": {"number": 0.342, "median_distance_angstrom": 1.637}, "Zr": {"number": 2.342, "median_distance_angstrom": 2.14}}, "Si": {"O": {"number": 4.061, "median_distance_angstrom": 1.637}}, "Zr": {"O": {"number": 6.604, "median_distance_angstrom": 2.14}}}, "spectrum": {"note": "Near and below the gap it includes the defect states that so fast a quench leaves.", "photon_energy_ev": [4.2, 4.7, 5.2, 5.7, 6.2, 6.7, 7.2, 7.7, 8.2], "epsilon_2": [0.0, 0.0, 0.036, 0.326, 1.193, 2.568, 3.778, 4.492, 4.805]}, "notes_on_the_results": {"remarks": ["HSE06's highest filled and lowest empty levels at Γ, which may be a defect's, lie 4.98, 5.56, 5.02, 4.96 eV apart in the cells. It puts the six levels on each side of the gap 1.17 eV further apart, on average, than r²SCAN does.", "Tauc's line is fitted to the cells' mean r²SCAN spectrum of independent electrons, raised by that much, where α is 30,000 to 200,000 cm⁻¹. α first reaches 10,000 cm⁻¹ at 5.40 eV and 100,000 cm⁻¹ at 6.05 eV.", "The cells' own indices are 2.042, 2.014, 2.082, 2.043, and those cells' mean density is 4.843 g/cm³."]}, "run_times": ["melt and quench on the learned potential PET-MAD-S 1.6 (with VASP's single points, to correct its pressure), 6 runs (97 to 102 atoms): 2,899 to 5,816 s each on 4 vCPUs (AMD EPYC, Intel Xeon).", "r²SCAN+rVV10 relaxation in VASP, 6 runs (97 to 102 atoms): 239 to 868 s each on 16 vCPUs (AMD EPYC).", "r²SCAN response to a field in VASP, 4 runs (97 to 99 atoms): 1,070 to 2,186 s each on 16 vCPUs (AMD EPYC, Intel Xeon).", "r²SCAN+rVV10 force constants in VASP, 4 runs (97 to 99 atoms): 388 to 726 s each on 16 vCPUs (AMD EPYC, Intel Xeon).", "r²SCAN+rVV10 elastic constants in VASP, 6 runs (97 to 102 atoms): 766 to 1,195 s each on 16 vCPUs (AMD EPYC, Intel Xeon).", "HSE06 levels in VASP, 4 runs (97 to 99 atoms): 115 to 248 s each on 16 vCPUs (AMD EPYC, Intel Xeon).", "r²SCAN optical spectrum in VASP, 4 runs (97 to 99 atoms): 705 to 1,226 s each on 16 vCPUs (AMD EPYC, Intel Xeon)."]}